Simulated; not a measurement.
{"material": "amorphous Ge₂₀In₈Se₇₂", "nominal_atomic_percent": {"Ge": 20.0, "In": 8.0, "Se": 72.0}, "how_its_cells_were_made": "A learned potential (a NEP) cooled 6 melts of about 100 atoms (starting temperature 1200 K) at 0.7 K/ps, under 0.3 GPa, and another, PET-MAD, annealed them. VASP, in r²SCAN+rVV10 without spin, then relaxed each glass's atoms and volume at 0 K. The melts were cooled under a load, which was chosen to bring six trial glasses near their measured densities. So fast a quench leaves more disorder than a real glass has, and the composition may really crystallise or unmix.", "cell": "Number 6 of 6. One cell's values scatter about the glass's.", "atoms_in_the_cell": {"Ge": 20, "In": 8, "Se": 72}, "structure": {"method": "A learned potential's quench, last relaxed in r²SCAN+rVV10 by our DFT code.", "cubic_cell_side_angstrom": 14.579, "positions_angstrom": {"Ge": [[5.0, 10.69, 9.42], [4.42, 11.51, 5.96], [8.43, 3.99, 0.24], [13.45, 2.81, 10.4], [10.76, 8.83, 4.62], [11.85, 11.96, 3.12], [1.71, 6.41, 2.64], [12.22, 5.27, 4.62], [6.31, 13.98, 5.77], [10.07, 0.85, 0.74], [12.98, 6.24, 10.67], [10.75, 12.93, 12.68], [11.97, 11.34, 9.6], [14.48, 14.14, 9.67], [12.58, 2.53, 2.6], [6.39, 14.53, 1.92], [3.66, 8.15, 4.3], [5.78, 5.09, 12.89], [10.06, 10.4, 1.4], [5.09, 5.41, 6.32]], "In": [[8.33, 9.42, 10.58], [3.42, 13.69, 10.48], [10.92, 8.39, 8.31], [10.48, 0.56, 9.21], [4.12, 6.46, 10.24], [5.92, 3.05, 3.17], [10.8, 4.25, 8.0], [6.99, 4.06, 9.22]], "Se": [[13.19, 9.63, 8.67], [9.4, 8.49, 2.62], [11.75, 13.95, 14.52], [12.21, 4.26, 11.75], [4.61, 1.43, 1.64], [6.64, 6.12, 10.88], [2.11, 4.2, 1.78], [12.22, 7.96, 12.11], [1.75, 6.9, 4.98], [1.24, 12.35, 10.28], [2.6, 8.47, 10.72], [8.14, 4.14, 2.58], [12.58, 13.34, 8.39], [0.67, 12.16, 2.79], [3.45, 10.5, 4.05], [3.49, 4.88, 12.43], [0.4, 3.93, 0.19], [7.46, 10.34, 12.87], [0.75, 5.93, 10.89], [5.64, 12.28, 1.99], [12.43, 10.45, 1.37], [11.87, 10.88, 5.2], [14.01, 1.88, 0.77], [4.68, 12.38, 14.42], [2.66, 13.57, 0.03], [10.44, 2.89, 14.19], [6.54, 9.09, 8.75], [14.46, 7.51, 1.64], [9.71, 10.59, 13.51], [5.56, 7.62, 5.54], [7.31, 4.95, 6.87], [13.73, 0.79, 11.57], [0.77, 3.99, 9.53], [4.13, 3.88, 4.78], [10.26, 4.35, 5.51], [12.0, 4.78, 2.31], [9.29, 8.23, 6.31], [3.54, 2.62, 10.49], [6.74, 3.02, 13.46], [9.5, 0.05, 6.86], [3.52, 5.13, 8.08], [12.64, 11.8, 11.85], [9.77, 7.31, 10.36], [7.41, 0.61, 3.99], [6.82, 11.67, 5.93], [3.73, 7.52, 2.02], [3.95, 13.86, 5.68], [12.79, 7.58, 4.71], [9.7, 11.16, 9.08], [3.31, 10.48, 7.75], [7.93, 0.07, 0.07], [6.45, 6.69, 14.52], [3.06, 1.04, 12.22], [12.59, 6.14, 8.29], [13.61, 2.1, 4.72], [5.77, 12.87, 9.86], [7.33, 0.8, 7.41], [13.49, 13.69, 3.14], [4.08, 10.13, 11.53], [9.35, 3.17, 9.86], [3.2, 1.04, 8.48], [0.89, 1.07, 8.03], [10.7, 1.1, 3.02], [14.26, 4.27, 5.34], [9.33, 14.26, 11.41], [9.54, 12.35, 2.61], [12.47, 2.17, 8.31], [8.7, 6.23, 14.02], [0.96, 12.0, 0.47], [14.29, 8.89, 12.88], [5.79, 1.95, 10.12], [0.96, 7.36, 14.08]]}}, "density": {"method": "The volume that VASP's r²SCAN+rVV10 gave after the learned potential's quench.", "known_error": "It was about 4% under the measured density in 32 chalcogenide glasses and films.", "g_per_cm3": 4.32}, "thermal_conductivity": {"method": "Calculated by the harmonic theory of Allen and Feldman, in r²SCAN+rVV10 without spin, by our plane-wave PAW DFT code. That relaxed the cell's atoms again at its volume, to 0.003 eV/Å, and found its force constants by perturbation theory, at 300 eV and Γ. They were interpolated to 4×4×4 wavevectors, with the long-ranged forces of the Born charges. A mode's diffusivity sums its couplings to the others by the heat flux, and we gave that sum's delta function a Gaussian's standard deviation of 0.39 meV, which is four spacings of the lower half of the modes. The modes have Bose–Einstein statistics, and the structure is frozen at every temperature. Anharmonicity, the long free paths of sound waves, any electrons' heat and a film's interfaces are left out.", "known_error": "It usually reads low, and it failed its check on changes. For about 35 chalcogenide glasses and films at room temperature, it gave a median of about 0.75 of the measured value, and 0.6 to 1.15 for eight in ten. Most bulk selenides read about 0.7, as did Ge₂Sb₂Te₅, the best-measured film, while one laboratory's films and two Te-rich glasses mostly read high. It followed the changes among bulk Ge–Ga–Se glasses, but among like tellurides it did worse than assuming none. Other temperatures are unchecked, and many such glasses soften or crystallise below 600 K.", "at_300_k_w_per_m_k": 0.139, "along_x_y_and_z_at_300_k_w_per_m_k": [0.138, 0.152, 0.128], "by_temperature_w_per_m_k": {"100 K": 0.124, "150 K": 0.132, "200 K": 0.136, "250 K": 0.138, "300 K": 0.139, "400 K": 0.14, "500 K": 0.141, "600 K": 0.141}}, "dielectric_response": {"method": "Perturbation theory in r²SCAN+rVV10 by our DFT code, on one shifted k-point, with the ions' part from the harmonic modes at Γ. One soft mode can dominate that part in a cell.", "known_error": "These weren't checked against measurements, and defect levels in a quenched cell's gap can inflate them. In 99 chalcogenide cells the electronic constant was a median 6% above that of a method in VASP, and the static one 9%.", "electronic_dielectric_constant": 6.49, "static_dielectric_constant": 10.6, "mean_born_charges_e": {"Ge": 2.48, "In": 2.79, "Se": -1.0}}, "run_times": ["r²SCAN+rVV10 relaxation, perturbation theory with a field and Allen–Feldman sums in our DFT code (100 atoms): 1,103 s on 16 vCPUs (AMD EPYC)."]}